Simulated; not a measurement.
{"formula": "Ca2MgSbAs", "space_group": "Cmc2_1", "property": "phonon spectrum", "method": {"name": "harmonic phonons by finite displacements in r²SCAN+rVV10", "program": "The DFT code for the forces and phonopy 4.13 for the interpolation, with our own scripts for the force constants and sums", "known_error": "In our tests of r²SCAN on insulators without moments, the highest optical frequency at Γ, without any longitudinal shift, was typically 1.3% from the measured one (91 crystals) and the entropy at 298 K 1.2% (62), with nine in ten within about 6 and 4%, but one soft polar mode was 30% too low."}, "notes": ["The force constants are from frozen waves at 6 distinct wavevectors, on a superlattice that is at least 8 Å across.", "The LO–TO splitting is from Born charges and ε∞ found by perturbation theory with r²SCAN.", "The optical frequencies at Γ are without the shift of the longitudinal modes.", "On a superlattice under 10 Å across the displacements may be off by 5% or more, since it has few of the long waves on which they rest.", "The sums over the modes are given whether or not the crystal survives to each temperature, and leave out anharmonicity and thermal expansion.", "An instability between the calculated wavevectors could be missed, as could a weak one to a uniform strain.", "The Debye temperature is that of a Debye spectrum with the same mean frequency, and can lie far from the usual one, which rests on the sound waves.", "The dispersion's lines are in the reciprocal axes of the conventional cell, and run from Γ up to the wave that doubles the primitive cell. A point with * is interpolated, which is least sure for the lowest branches, and can make a real mode imaginary. At ζ = 0 the longitudinal modes have their shift for that direction. On a superlattice under 10 Å across, a low mode with * can be off by half or more, as one was in our test of HfVGe.", "Wavevectors q are in the reciprocal axes of the conventional cell. After ≡ comes the shortest equivalent one.", "The values leave out spin–orbit coupling.", "The remaining notes are on the crystal's structure and ground state.", "The gap in r²SCAN+rVV10 is typically 20 to 30% too narrow, by our tests.", "With spin–orbit coupling a gap in r²SCAN+rVV10 is usually too narrow, so it needn't be nearer the real one than the gap without."], "values": {"has_imaginary_modes": false, "highest_frequency_cm-1": 303, "optical_frequencies_at_gamma_cm-1": [65, 93, 94, 105, 106, 110, 118, 122, 136, 136, 144, 151, 154, 167, 169, 178, 180, 183, 185, 186, 206, 211, 259, 277, 282, 282, 285], "highest_longitudinal_frequency_at_gamma_cm-1": 303, "frequencies_at_zone_boundary_cm-1": {"q = (1, 0, 0) ≡ (0, 1, 0)": [40, 52, 66, 73, 74, 91, 100, 103, 104, 107, 124, 129, 140, 146, 153, 163, 167, 170, 175, 182, 182, 183, 203, 203, 237, 254, 281, 283, 283, 284], "q = (0, 0, 1/2)": [42, 42, 64, 64, 70, 70, 99, 99, 108, 108, 136, 136, 147, 147, 152, 152, 164, 164, 178, 178, 182, 182, 209, 209, 248, 248, 282, 282, 290, 290], "q = (1, 0, 1/2) ≡ (0, 1, 1/2)": [50, 50, 77, 77, 89, 89, 92, 92, 102, 102, 122, 122, 150, 150, 159, 159, 164, 164, 175, 175, 180, 180, 208, 208, 246, 246, 282, 282, 287, 287], "q = (1/2, 1/2, 1/2)": [59, 59, 83, 83, 98, 98, 101, 101, 116, 116, 136, 136, 156, 156, 159, 159, 169, 169, 177, 177, 186, 186, 194, 194, 233, 233, 273, 273, 297, 297], "q = (1/2, 1/2, 0)": [74, 81, 83, 90, 98, 101, 106, 111, 111, 119, 121, 139, 150, 151, 153, 159, 165, 169, 175, 176, 186, 188, 194, 200, 227, 234, 264, 279, 286, 303]}, "dispersion_cm-1": {"(ζ, 0, 0)": {"ζ = 0": [0, 0, 0, 65, 93, 94, 105, 107, 110, 118, 122, 135, 136, 144, 151, 155, 167, 169, 178, 180, 183, 186, 206, 211, 219, 259, 277, 282, 285, 303], "ζ = 1/2*": [75, 78, 87, 87, 98, 100, 106, 110, 114, 119, 121, 139, 148, 150, 156, 160, 163, 169, 175, 176, 187, 190, 194, 199, 227, 234, 263, 278, 288, 302], "ζ = 1": [40, 52, 66, 73, 74, 91, 100, 103, 104, 107, 124, 129, 140, 146, 153, 163, 167, 170, 175, 182, 182, 183, 203, 203, 237, 254, 281, 283, 283, 284]}, "(0, ζ, 0)": {"ζ = 0": [0, 0, 0, 65, 93, 94, 105, 106, 110, 118, 122, 136, 139, 150, 151, 154, 167, 169, 178, 180, 185, 186, 202, 211, 229, 259, 282, 282, 283, 285], "ζ = 1/2*": [24, 31, 45, 75, 82, 90, 98, 108, 109, 114, 123, 134, 136, 149, 152, 158, 167, 169, 176, 182, 183, 185, 202, 207, 233, 256, 282, 283, 283, 285], "ζ = 1": [40, 52, 66, 73, 74, 91, 100, 103, 104, 107, 124, 129, 140, 146, 153, 163, 167, 170, 175, 182, 182, 183, 203, 203, 237, 254, 281, 283, 283, 284]}, "(0, 0, ζ)": {"ζ = 0": [0, 0, 0, 67, 93, 94, 105, 106, 110, 118, 123, 135, 137, 144, 151, 154, 167, 169, 180, 181, 183, 185, 206, 207, 236, 259, 277, 282, 282, 287], "ζ = 1/4*": [25, 34, 41, 63, 81, 85, 93, 106, 109, 116, 131, 139, 141, 144, 151, 153, 165, 171, 173, 182, 182, 183, 207, 209, 239, 256, 282, 282, 283, 289], "ζ = 1/2": [42, 42, 64, 64, 70, 70, 99, 99, 108, 108, 136, 136, 147, 147, 152, 152, 164, 164, 178, 178, 182, 182, 209, 209, 248, 248, 282, 282, 290, 290]}}, "density_of_states": {"bin_width_cm-1": 20, "percent_of_modes": [0, 1, 4, 7, 9, 11, 10, 11, 14, 10, 4, 5, 2, 4, 8, 1]}, "mean_frequency_cm-1": 161, "mean_frequency_by_element_cm-1": {"Ca": 161, "Mg": 238, "Sb": 107, "As": 136}, "debye_temperature_of_the_mean_frequency_K": 308, "widest_gap_cm-1": 0, "zero_point_energy_meV_per_atom": 29.9, "vibrational_free_energy_meV_per_atom": {"50 K": 29, "100 K": 25, "200 K": 6, "298 K": -25, "600 K": -163, "1000 K": -404}, "vibrational_entropy_J_per_K_mol_atoms": {"50 K": 3.6, "100 K": 11.9, "200 K": 25.4, "298 K": 34.5, "600 K": 51.5, "1000 K": 64.1}, "isochoric_heat_capacity_J_per_K_mol_atoms": {"50 K": 7.6, "100 K": 16.3, "200 K": 22.0, "298 K": 23.5, "600 K": 24.6, "1000 K": 24.8}, "isochoric_specific_heat_at_298_K_J_per_g_K": 0.391, "mean_on_site_force_constant_N_per_m": {"Ca": 67, "Mg": 87, "Sb": 94, "As": 97}, "rms_displacement_along_one_axis_at_298_K_Å": {"Ca": 0.11, "Mg": 0.103, "Sb": 0.094, "As": 0.102}, "rms_displacement_along_one_axis_at_0_K_Å": {"Ca": 0.055, "Mg": 0.058, "Sb": 0.039, "As": 0.045}, "rms_displacement_by_axis_at_298_K_Å": {"Ca": {"a": 0.102, "b": 0.115, "c": 0.114}, "Mg": {"a": 0.097, "b": 0.102, "c": 0.109}, "Sb": {"a": 0.09, "b": 0.097, "c": 0.093}, "As": {"a": 0.084, "b": 0.101, "c": 0.117}}}, "structure": {"cell": {"a": 4.403, "b": 16.458, "c": 7.62}, "sites": [["Ca", "4a", 0, 0.0389, 0], ["Ca", "4a", 0, 0.2107, 0.368], ["Mg", "4a", 0, 0.4003, 0.1655], ["Sb", "4a", 0, 0.4319, 0.7937], ["As", "4a", 0, 0.1758, 0.7544]], "relaxed_in": "r²SCAN+rVV10", "starting_structure": "a calculated one from the Open Quantum Materials Database"}, "ground_state": {"method": "r²SCAN+rVV10", "program": "dft", "energy_above_hull_meV_per_atom": 11, "magnetic_order": "none"}, "notes_on_the_results": {"notes": ["The zone's boundary is listed only where a wave doubles the cell. The softest mode there has 58% of its kinetic energy on Sb, 21% on Ca and 13% on As, and moves the atoms mostly along c.", "The spectrum has no gap wider than 6 cm⁻¹."]}, "run_times": {"this_property": ["r²SCAN+rVV10 single point (10 atoms, 80 k-points): 27 s on 4 vCPUs (AMD EPYC).", "r²SCAN+rVV10 single point, 80 runs: from 8 s (10 atoms, 80 k-points) to 23 s (20 atoms, 40 k-points) on 16 vCPUs, summing to 22 min.", "r²SCAN DFPT permittivity and Born charges with their ground state (10 atoms, 48 k-points, 162-point k-mesh for the density and further k-points of its own for the field's response): 82 s on 16 vCPUs (AMD EPYC).", "phonopy, phonon spectrum and thermal properties from given force constants (10 atoms): 3 s on 4 vCPUs (AMD EPYC).", "phonopy, phonon density of states from given force constants (10 atoms): 2 s on 4 vCPUs (AMD EPYC).", "phonopy, phonon dispersion from given force constants (10 atoms): 1 s on 4 vCPUs (AMD EPYC).", "Together these used 6.2 vCPU-hours."]}}